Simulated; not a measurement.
{"formula": "Ba2In3Sn", "space_group": "Cm", "property": "orbital make-up of the electronic states", "method": {"name": "r²SCAN, with Löwdin's projections of the states", "program": "our DFT code", "known_error": "In our tests on 61 crystals, our DFT code and VASP agreed within 0.05 eV on a centre and 1 point on a share nine times in ten, but another choice of orbitals often changes a share by 10 to 60% of itself, and typically moves a centre by 0.1 eV, or by 0.3 for an early metal's d and 0.7 for a metal's p."}, "notes": ["Our DFT code projects the states on free atoms' orbitals, made orthogonal by Löwdin's method, and our own script averages over energy, so counts and shares are approximate.", "A shell's centre is the mean energy of the middle 80% of its filled states, over all its element's atoms, and its marks are the means around their 10% and 90% points. Its count includes its share of the bonds, so a formally empty shell has one too.", "Energies are from the Fermi level, and states are counted down to −17 eV. A shell may have gaps between its marks, so its centre is a mean and needn't be a level. Weight in a distant band can pull a mark far out, and the centre too.", "Densities of states are of both spins, and are converged to about 5%, except beside narrow peaks and in dips. Those at the Fermi level are averaged over about 0.1 eV, so beside a steep edge they take in its tail.", "The rest of the states lies in shells that aren't named, such as most elements' outer s, or in no orbital, as between the atoms. Most metals' empty p shells aren't projected on, so their neighbours' counts and shares take in part of that weight.", "The empty d shell of Ba is projected on for the shares, and not for the counts.", "The d shell of Ba is wide enough to take in part of the neighbours' states, so its weight at the Fermi level can be too high.", "These states are calculated without spin–orbit coupling, which would split Ba 5p, In 5p and Sn 5p."], "structure": {"cell": {"a": 12.363, "b": 4.962, "c": 8.301, "beta": 128.23}, "sites": [["Ba", "2a", 0, 0, 0], ["Ba", "2a", 0.113, 0, 0.6381], ["In", "2a", 0.3733, 0, 0.575], ["In", "2a", 0.41, 0, 0.2499], ["In", "2a", 0.7105, 0, 0.3999], ["Sn", "2a", 0.7371, 0, 0.0593]], "relaxed_in": "r²SCAN", "starting_structure": "a calculated one from the Alexandria database"}, "values": {"filled_shells": {"Ba 5p": {"electrons_per_atom": 6.0, "centre_eV": -14.14, "lower_mark_eV": -14.4, "upper_mark_eV": -13.9}, "In 5s": {"electrons_per_atom": 1.3, "centre_eV": -5.45, "lower_mark_eV": -7.9, "upper_mark_eV": -2.4}, "In 5p": {"electrons_per_atom": 2.4, "centre_eV": -2.33, "lower_mark_eV": -7.5, "upper_mark_eV": -0.4}, "Sn 5s": {"electrons_per_atom": 1.5, "centre_eV": -7.17, "lower_mark_eV": -8.5, "upper_mark_eV": -3.5}, "Sn 5p": {"electrons_per_atom": 3.2, "centre_eV": -2.14, "lower_mark_eV": -5.7, "upper_mark_eV": -0.6}}, "states_at_the_fermi_level_per_eV_per_atom": 0.38, "mean_states_per_eV_per_atom_in_ranges_from_the_fermi_level": {"−1.5 to 0 eV": 0.53, "−0.3 to 0 eV": 0.49, "0 to 0.3 eV": 0.36, "0 to 1.5 eV": 0.54}, "shares_at_the_fermi_level_percent": {"Ba 5d": 38, "In 5p": 37, "Sn 5p": 14, "In 5s": 6, "Sn 5s": 2, "the rest": 4}, "states_at_the_fermi_level_per_eV_per_atom_of_its_element": {"Ba 5d": 0.43, "In 5s": 0.042, "In 5p": 0.28, "Sn 5s": 0.045, "Sn 5p": 0.31}}, "ground_state": {"method": "r²SCAN", "program": "our DFT code", "energy_above_hull_meV_per_atom": 43, "magnetic_order": "none"}, "notes_on_the_results": {"notes": ["Within 1.5 eV of the Fermi level the density of states, per eV and atom and averaged over about 0.1 eV, is highest (0.84) at +1.45 eV. Within 1.5 eV of the Fermi level it is lowest (0.33) at +0.40 eV."]}, "run_times": {"this_property": ["Our DFT code, r²SCAN single point with density of states, 2 runs (6 atoms, 8×8×8 k-mesh, 15×15×15 k-mesh for the density of states): 95 s to 1.8 min each on 16 vCPUs (AMD EPYC).", "Of these, the runs added for the analysis of the shells (methods run: r²SCAN) used 28 vCPU-minutes.", "Of these, the runs added for the analysis of the Fermi level (methods run: r²SCAN) used 25 vCPU-minutes.", "A calculation may also rest on runs that weren't added for it."]}}